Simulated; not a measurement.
{"formula": "Sc3IrO6", "space_group": "R-3", "property": "band gap under pressure", "method": {"name": "r²SCAN, from cells of slightly less and more volume with the shape and atoms relaxed, at 0 K", "program": "dft", "known_error": "In our tests of r²SCAN on nine mostly stiff crystals without moments, the gap's dE/d ln V was on average 1.0 eV from the measured one and its dE/dP 7 meV per GPa, though a soft crystal's error per GPa can be many times that."}, "notes": ["The slopes leave out spin–orbit coupling, which can change them.", "The remaining notes are on the crystal's structure and ground state.", "In our tests on compounds of Rh, Ir, Pd, Pt or Au with oxygen or a halogen, the gap in r²SCAN was typically 30 to 50% narrower than HSE06's, which may itself be too wide.", "With spin–orbit coupling a gap in r²SCAN is usually too narrow, so it needn't be nearer the real one than the gap without."], "structure": {"cell": {"a": 8.851, "c": 10.367}, "sites": [["Sc", "18f", 0.0425, 0.2665, 0.2057], ["Ir", "3a", 0, 0, 0], ["Ir", "3b", 0, 0, 0.5], ["O", "18f", 0.0212, 0.2148, 0.4011], ["O", "18f", 0.0275, 0.1861, 0.8694]], "relaxed_in": "r²SCAN", "starting_structure": "a calculated one from the Alexandria database"}, "values": {"gap_slope_with_pressure_meV_per_GPa": 10.0, "gap_slope_with_log_volume_eV": -1.97, "least_direct_gap_slope_with_log_volume_eV": -1.97, "hydrostatic_bulk_modulus_GPa": 197}, "ground_state": {"method": "r²SCAN", "program": "dft", "energy_above_hull_meV_per_atom": 74, "band_gap_eV": 2.51, "band_gap_with_spin_orbit_eV": 2.35, "magnetic_order": "none"}, "notes_on_the_results": {"notes": ["With 2% less and more volume (steps of 0.02 in ln V), and the shape and atoms relaxed, the pressure changes by +4.12 and −3.78 GPa, which is a bulk modulus of 197 GPa. Each 1% of volume changes a by 0.33% and c by 0.33%.", "The r²SCAN gap changes by +39 meV when squeezed and by −40 meV when stretched, so dE/d ln V is −1.97 eV and dE/dP is 10.0 meV per GPa.", "The gap stays direct, so the least direct gap has nearly the same slope."]}, "run_times": {"this_property": ["r²SCAN relaxation in a fixed cell, 5 runs (20 atoms, 196 k-points): from 10 s (2 steps) to 22 s (4 steps) on 16 vCPUs (AMD EPYC), summing to 79 s.", "r²SCAN single point with band energies, 3 runs (20 atoms, 54 k-points, bands at 41 k-points): 7 to 12 s each on 16 vCPUs (AMD EPYC), summing to 26 s.", "Together these used 28 vCPU-minutes."]}}